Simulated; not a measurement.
{"formula": "Nb3VS8", "space_group": "R-3m", "property": "magnetic moments under pressure", "method": {"name": "r²SCAN+rVV10, from cells of slightly less and more volume with the shape and atoms relaxed, at 0 K", "program": "dft", "known_error": "In our tests of r²SCAN on three strongly magnetic metals, the net moment's fall with pressure was within 12% of the measured one in two of them, but three times too small in YFe₂, and in 29 crystals whose d ln m/d ln V was 1 or more, another meta-GGA found no magnetic order in half, and typically differed by a factor of two in the rest."}, "notes": ["Its molecules, chains or layers are only weakly bound to one another, so the modulus, and any slope per GPa, is rough.", "The remaining notes are on the crystal's structure and ground state.", "Without a U, r²SCAN+rVV10 can turn an insulating sulfide or selenide with moments into a metal, as r²SCAN did GaV₄S₈ in our tests, though most such metals had no gap in HSE06 either.", "r²SCAN+rVV10 can give a metal moments that are too large, or that the real one lacks, and can choose the wrong order."], "caution": "The crystal's structure or ground state is in some doubt; see the notes after the results.", "values": {"log_moment_slope_with_log_volume": 0.58, "hydrostatic_bulk_modulus_GPa": 35.3}, "structure": {"cell": {"a": 6.748, "c": 18.057}, "sites": [["Nb", "9d", 0.5, 0, 0.5], ["V", "3b", 0, 0, 0.5], ["S", "6c", 0, 0, 0.2511], ["S", "18h", 0.164, 0.836, 0.582]], "relaxed_in": "r²SCAN+rVV10", "starting_structure": "a calculated one from the Alexandria database"}, "ground_state": {"method": "r²SCAN+rVV10", "program": "dft", "energy_above_hull_meV_per_atom": 64, "magnetic_order": "antiferromagnetic"}, "notes_on_the_results": {"notes": ["With 2% less and more volume (steps of 0.02 in ln V), and the shape and atoms relaxed, in the same magnetic order, the pressure changes by +0.79 and −0.62 GPa, which is a bulk modulus of 35.3 GPa. Each 1% of volume changes a by 0.16% and c by 0.67%.", "The integral of the spin density's size, which is 0.20 μB per atom, changes by −1.18% when squeezed and by +1.15% when stretched, so d ln m/d ln V is 0.58.", "The remaining notes are on the crystal's structure and ground state.", "A non-collinear magnetic order, of which none was calculated, is likely to be lower."]}, "run_times": {"this_property": ["r²SCAN+rVV10 relaxation in a fixed cell, 9 runs (24 atoms, 200 k-points, spin-polarised): from 39 s (2 steps) to 2.2 min (4 steps) on 16 vCPUs, summing to 14 min."]}}